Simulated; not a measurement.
{"fragment": "N(CH3)2", "formula": "C2H6N", "covered_by": "N*, 6 in the cell, or 6.0 a nm²", "face": "Rh(111)", "about": "Part of a network of reactions for the thermal atomic layer deposition of Rh on itself. The slab was cut from the crystal at rev-vdW-DF2's lattice (a = 3.811 Å), and is 6.6 Å thick, with its lowest 50% of atoms held. In rev-vdW-DF2's tests of this slab with Cl, CO and an adatom, a finer k-mesh than the energies' moved an energy of adsorption by up to 0.01 eV (0.6%), a wider cell (where the site was the same) by 0.04 eV (2.1%), and more held layers by 0.06 eV (3.0%), where the percentages are of those energies' mean size. The clean slab has no moment in rev-vdW-DF2, but r²SCAN+rVV10 has a magnetic state that is 3 meV an atom lower, which isn't used.", "method": "Plane-wave PAW DFT in our DFT code. rev-vdW-DF2 made the structures and vibrations, from starts that learned potentials proposed, and r²SCAN+rVV10, optB88-vdW and RPBE are single points on those structures. optB88-vdW is close kin to rev-vdW-DF2, so their agreement shows little. RPBE has no dispersion, so it binds large fragments too weakly, to the slab and to each other. A star marks what is adsorbed. Energies are electronic, with no zero-point energy unless they say so. PET-MAD ran with D3 dispersion. The slab is Rh64, with its lowest 32 atoms held, in a cell of 1.01 nm² by 22.5 Å, with a dipole correction. Its k-mesh is 2×2 shifted for structures and 3×3 shifted for energies, which are extrapolated from a Gaussian smearing of 0.2 eV. Each energy had a search for lower electronic states. rev-vdW-DF2's also tested for a magnet, and the other methods have spin only where it found one. In a bond or a structure the slab's atoms are marked (s) and the layer's (l), and z is from the slab's highest atom under the layer alone. Atoms count as bonded within 1.22 times the sum of their covalent radii plus 0.1 Å, and hollows of different stacking aren't told apart. Wavenumbers are with the slab held still, so by the reduced mass the stretch of a bond to one of its atoms is too low, by up to about half where that atom is much the lighter. The layer is held still too, so the stretch of a heavy atom's bond to one of its light atoms can be several times too low. The layer's copies are spectators, and whatever the equation names is added to them. Every structure has that same count, which stay whole on the slab but are arranged anew, and its energy is taken against the layer alone, as its own search arranged it, which needn't be the lowest way. What is added can squeeze the spectators into the rest of a small cell, which can cost more than on a wide face at this coverage. Only a metal atom that is added, bare or in a complex, may bond to spectators, and not if one of its ligands is their like. Any other bond to one counts as another species, and so as another step. Whether such a layer would form, or last at a process's temperature, isn't tested here.", "the_layer_alone_in_rev-vdW-DF2": {"copies_by_their_bonds": {"N to 3 Rh": 6}}, "known_errors": ["Against 9 binding energies of H, O and small molecules on Ru, Rh and Ir, derived from measurements, the mean absolute error was 0.33 eV (29% of the mean size) in rev-vdW-DF2, 0.49 (43%) in r²SCAN+rVV10, 0.33 (29%) in optB88-vdW and 0.29 (25%) in RPBE. In rev-vdW-DF2, all of them were too strong. RPBE's error is mostly that of NH₃ and two alkanes, which it binds too weakly or not at all. In rev-vdW-DF2, 7 differences between them of over 0.2 eV (0.61 on average) were 25% off, and 100% had the right sign. So rev-vdW-DF2 missed our pass mark (0.2 eV and 25%, with differences under 50% off and 85% right in sign). Trends between faces are barely tested. No measured case had a halogen, a precursor or a large ligand, or was on Mo or a compound.", "That check is of clean faces. Among spectators only two values were checked, water's binding among O on Ru and CO's barrier to burning among O on Rh (with 0.44 of a layer, against the measured 0.5), and the mean absolute error was 0.18 eV (20% of the mean size) in rev-vdW-DF2, 0.33 (37%) in r²SCAN+rVV10, 0.18 (21%) in optB88-vdW and 0.27 (30%) in RPBE. These are too few for a pass.", "A lower arrangement may exist. A fragment that is no step's reactant has seldom had such a start.", "Of 161 random states and tops on covered faces, a search twice as long from another seed found one lower by over 0.1 eV for 29 (18%), by 1.12 eV at most, and only a higher one for 25. It found one for 1 of the 2 that had none.", "In 14 random cases with no spin in the narrower cells, VASP's r²SCAN+rVV10 gave the saddles' heights over their two ends within 0.008 eV of this program's on average (1.0% of their mean size), and 0.04 eV at worst."], "search": "The learned potential PET-MAD relaxed 56 starts, and then 32 changes to the lowest. Some were set aside, as it broke up (4 starts); it bonded to a spectator (1 start). Another learned potential relaxed the lowest again. DFT relaxed 5 of the proposed structures.", "reaction": "2 CH4(g) + NH3(g) → N(CH3)2* + 2.5 H2(g)", "its_energy_eV": {"covered": {"rev-vdW-DF2": 1.61, "r²SCAN+rVV10": 1.7, "optB88-vdW": 1.55, "RPBE": 3.05, "range": "1.50 eV, 76% of their mean size (0.15 eV without RPBE)", "signs": "agree"}, "clean": {"rev-vdW-DF2": 1.13, "r²SCAN+rVV10": 1.17, "optB88-vdW": 1.1, "RPBE": 2.51}}, "rise_from_the_clean_face_eV": {"rev-vdW-DF2": 0.48, "r²SCAN+rVV10": 0.52, "optB88-vdW": 0.45, "RPBE": 0.54, "range": "0.09 eV, 18% of their mean size (0.07 eV without RPBE)", "signs": "agree"}, "in_rev-vdW-DF2": {"bonded": "N to 2 Rh", "bonded_on_the_clean_face": "N to 2 Rh", "bonds_to_the_slab_Å": {"N5–Rh(s)": [2.1, 2.14]}, "own_bonds_Å": {"C1–H2": 1.1, "C1–H3": 1.1, "C1–H4": 1.1, "C1–N5": 1.48, "N5–C6": 1.48, "C6–H7": 1.1, "C6–H8": 1.1, "C6–H9": 1.09}, "bader_charge_e": -0.07, "bader_charges_e": {"C1": 0.3, "H2": 0.04, "H3": 0.03, "H4": 0.04, "N5": -0.87, "C6": 0.29, "H7": 0.04, "H8": 0.03, "H9": 0.04}, "work_function_eV": {"the_layer_alone": 6.04, "with_it": 5.12}, "wavenumbers_cm-1": "113 131 145 209 251 275 290 425 526 881 971 1039 1081 1100 1168 1367 1388 1399 1406 1423 1432 2905 2911 2971 2974 3010 3042", "to_the_nearest_spectators_Å": ["H9–N(l) 2.37", "H2–N(l) 2.48", "H2–N(l) 2.92"], "structure_Å": "C1 0.00 0.00 2.53; H2 0.38 0.88 2.01; H3 0.75 -0.29 3.29; H4 -0.94 0.27 3.04; N5 -0.22 -1.16 1.64; C6 -0.41 -2.32 2.54; H7 0.57 -2.61 2.97; H8 -1.08 -2.02 3.36; H9 -0.85 -3.17 2.02; Rh(s) -1.36 -1.20 -0.12; Rh(s) 1.19 -1.19 0.03; N(l) 0.01 -5.05 0.87; N(l) -1.48 1.97 0.79; N(l) 2.49 2.64 1.02"}, "run_times": ["a search for a fragment's layers with the learned potential PET-MAD (84 atoms): 974 s on 16 vCPUs (AMD EPYC).", "anneals by molecular dynamics, and relaxations with a learned potential, and not DFT (70 atoms): 98 s on one shared H100.", "relaxations with a learned potential, and not DFT, 2 runs (70 to 79 atoms): 1 s each on one shared H100.", "rev-vdW-DF2 relaxation of a slab in our DFT code, 10 runs (70 to 79 atoms): 39 to 89 s each on 16 vCPUs (AMD EPYC, Intel Xeon).", "rev-vdW-DF2 single point on a slab in our DFT code, with a search for lower electronic states, 3 runs (70 to 79 atoms): 51 to 394 s each on 16 vCPUs (AMD EPYC, Intel Xeon).", "a search for a fragment's poses with the learned potential PET-MAD (73 atoms): 689 s on 16 vCPUs (AMD EPYC).", "a search for a fragment's poses among spectators with the learned potential PET-MAD (79 atoms): 200 s on 16 vCPUs (AMD EPYC).", "r²SCAN+rVV10 single point on a slab in our DFT code, with a search for lower electronic states, 2 runs (70 to 79 atoms): 325 to 340 s each on 16 vCPUs (Intel Xeon).", "optB88-vdW single point on a slab in our DFT code, with a search for lower electronic states, 2 runs (70 to 79 atoms): 51 to 109 s each on 16 vCPUs (AMD EPYC, Intel Xeon).", "RPBE single point on a slab in our DFT code, with a search for lower electronic states, 2 runs (70 to 79 atoms): 36 to 122 s each on 16 vCPUs (AMD EPYC, Intel Xeon).", "rev-vdW-DF2 force constants of an adsorbate by finite differences in our DFT code, 2 runs (79 atoms): 366 to 464 s each on 16 vCPUs (AMD EPYC, Intel Xeon)."]}